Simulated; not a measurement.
{"formula": "Y[B(OH)4](SO4)·2H2O", "space_group": "P-1", "property": "relaxed structure and formation energy", "method": {"name": "r²SCAN+rVV10", "program": "dft", "known_error": "On layered crystals in our tests, it missed measured formation enthalpies by 0.08 eV per atom and volumes by 1.9% on average. Its competing phases and elements may have used any of our builds. Put on one zero, their energies agreed within 0.13 meV per atom in nine of ten, but about one magnetic run in fifty ended in another state."}, "notes": ["The hull is built from a list of measured and predicted phases of these elements, in the same method. Most of those were relaxed by a learned potential and then loosely by DFT, which in a few left the potential's cell as it was.", "In our tests the cohesive energies of 22 transition metals missed by 0.4 eV per atom on average, and a compound carries its elements' errors in proportion.", "The formation energy leaves out zero-point energy, which matters with so much hydrogen.", "A label such as H1 counts that element's sites, in the structure's order.", "Our list of phases has no other structure of this formula, so none was compared.", "The gap in r²SCAN+rVV10 is typically 20 to 30% too narrow, by our tests."], "structure": {"cell": {"a": 5.919, "b": 6.806, "c": 9.979, "alpha": 80.08, "beta": 76.42, "gamma": 88.35}, "sites": [["Y", "2i", 0.0824, 0.3206, 0.2805], ["H", "2i", 0.1838, 0.8024, 0.1169], ["H", "2i", 0.2152, 0.7347, 0.9125], ["H", "2i", 0.2386, 0.4085, 0.962], ["H", "2i", 0.2659, 0.0034, 0.0191], ["H", "2i", 0.4165, 0.7181, 0.5203], ["H", "2i", 0.428, 0.2674, 0.0135], ["H", "2i", 0.4694, 0.6192, 0.2878], ["H", "2i", 0.5012, 0.0365, 0.302], ["B", "2i", 0.4139, 0.6628, 0.7307], ["S", "2i", 0.127, 0.2018, 0.6504], ["O", "2i", 0.016, 0.34, 0.7463], ["O", "2i", 0.0189, 0.0041, 0.7095], ["O", "2i", 0.0834, 0.2724, 0.5114], ["O", "2i", 0.2054, 0.638, 0.8508], ["O", "2i", 0.2633, 0.3018, 0.0375], ["O", "2i", 0.2877, 0.8604, 0.0279], ["O", "2i", 0.3112, 0.6743, 0.6108], ["O", "2i", 0.3797, 0.1934, 0.643], ["O", "2i", 0.4246, 0.5033, 0.2549], ["O", "2i", 0.441, 0.1671, 0.2713]], "relaxed_in": "r²SCAN+rVV10", "before_relaxation": {"source": "a calculated one from the Open Quantum Materials Database", "space_group": "P-1", "cell": {"a": 5.864, "b": 6.757, "c": 9.754, "alpha": 79.76, "beta": 76.76, "gamma": 88.62}, "sites": [["Y", "2i", 0.0832, 0.3166, 0.2768], ["H", "2i", 0.1838, 0.7991, 0.1186], ["H", "2i", 0.2224, 0.7413, 0.9183], ["H", "2i", 0.2401, 0.413, 0.9554], ["H", "2i", 0.2674, 0.0087, 0.0198], ["H", "2i", 0.4149, 0.7261, 0.5139], ["H", "2i", 0.4328, 0.2616, 0.0055], ["H", "2i", 0.4729, 0.6168, 0.2902], ["H", "2i", 0.5, 0.0239, 0.3009], ["B", "2i", 0.4157, 0.6694, 0.7301], ["S", "2i", 0.1303, 0.2046, 0.6563], ["O", "2i", 0.019, 0.3435, 0.7541], ["O", "2i", 0.0261, 0.0045, 0.721], ["O", "2i", 0.0826, 0.2715, 0.5147], ["O", "2i", 0.2096, 0.6405, 0.8556], ["O", "2i", 0.2642, 0.2959, 0.03], ["O", "2i", 0.2936, 0.8629, 0.029], ["O", "2i", 0.308, 0.6835, 0.6081], ["O", "2i", 0.3882, 0.2007, 0.6478], ["O", "2i", 0.4222, 0.4994, 0.2569], ["O", "2i", 0.4362, 0.1582, 0.2732]]}}, "values": {"formation_energy_eV_per_atom": -1.753, "energy_above_hull_meV_per_atom": 0, "cohesive_energy_eV_per_atom": 4.65, "band_gap_eV": 6.13, "gap_is_direct": false, "least_direct_gap_eV": 6.28, "density_g_per_cm3": 2.59, "volume_Å3_per_atom": 9.17, "magnetic_order": "none", "dimensions_of_bonding": 2, "is_polar": false, "nearest_neighbours_Å": {"H–O": 0.97, "B–O": 1.45, "S–O": 1.47, "Y–O": 2.27}, "neighbours": {"Y": "8 O at 2.27 to 2.43 Å", "H1 and H2": "1 O at 0.98 to 0.99 Å, facing 1 O at 1.68 to 1.75 Å (O–H···O 165 to 167°)", "H3, H5, H6, H7 and H8": "1 O at 0.97 to 0.99 Å, facing 1 O at 1.75 to 1.89 Å (O–H···O 166 to 178°)", "H4": "1 O at 0.97 Å, facing 1 O at 2.07 Å (O–H···O 166°)", "B": "4 O at 1.45 to 1.50 Å", "S": "4 O (2 at 1.47, 1 at 1.48 and 1 at 1.49 Å)", "O1, O2 and O3": "1 S at 1.47 to 1.49 Å and 1 Y at 2.27 to 2.35 Å", "O4, O7, O9 and O10": "1 H at 0.97 to 0.99 Å, 1 B at 1.45 to 1.50 Å and 1 Y at 2.33 to 2.37 Å", "O5": "2 H at 0.98 and 0.99 Å (107° apart) and 1 Y at 2.43 Å", "O6": "2 H at 0.97 and 0.98 Å (106° apart)", "O8": "1 S at 1.48 Å"}, "lowest_mixture_of_other_formulas": [{"formula": "Y2(SO4)3·8H2O", "space_group": "C2/c", "share_of_atoms": 0.651, "formation_energy_eV_per_atom": -1.631, "structure_is_from": "the Materials Project"}, {"formula": "Y2B6O10(OH)4·H2O", "space_group": "C2/c", "share_of_atoms": 0.23, "formation_energy_eV_per_atom": -2.439, "structure_is_by_analogy": true}, {"formula": "H2O", "space_group": "R-3", "share_of_atoms": 0.119, "formation_energy_eV_per_atom": -1.067, "structure_is_from": "the Materials Project"}], "energy_above_that_mixture_meV_per_atom": -3}, "notes_on_the_results": {"notes": ["DFT reaches this structure both by itself and after a learned potential has taken the relaxation's first steps. No distortion of lower symmetry was looked for, except any that an order of spins or orbitals brings, so the crystal may be unstable against one.", "Through its 8 O, Y shares edges with 2 B, and corners with 3 S. Through its 4 O, B shares edges with 2 Y. Through its 4 O, S shares corners with 3 Y.", "The strongest bonds, judged by their lengths, form layers and separate H₂O groups, and the shortest contact between those is H–O at 1.68 Å. Between atoms other than H it is O–O at 2.65 Å.", "The formation energy is relative to hcp Y (ferromagnetic in r²SCAN+rVV10, unlike the real metal; the moments lower that metal by about 40 meV per Y atom), H₂ molecules, α-rhombohedral B, orthorhombic S₈ and O₂ molecules.", "No moments survive from a start with parallel spins.", "The band gap is indirect, from the zone-boundary point k = (0.5, 0, 0) to Γ. The least direct gap lies at Γ. Here k is in the reciprocal axes of the conventional cell."]}, "run_times": {"relaxation_and_ground_state": ["The learned potential PET-MAD, first guess at the structure, which DFT may not use (42 atoms): 19 s on 4 vCPUs (AMD EPYC).", "r²SCAN+rVV10 single point, 2 runs (42 atoms, spin-polarised): 8 s (24 k-points) and 11 s (30 k-points) on 16 vCPUs (AMD EPYC).", "r²SCAN+rVV10 relaxation, 3 runs (42 atoms): from 14 s (18 k-points, 7 steps) to 26 s (120 k-points, 2 steps) on 16 vCPUs, summing to 58 s.", "r²SCAN+rVV10 single point with band energies, 2 runs (42 atoms, 24 k-points): 8 s (bands at 14 k-points) and 23 s (bands at 105 k-points) on 16 vCPUs.", "Together these used 30 vCPU-minutes."]}}